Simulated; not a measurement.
{"formula": "YVF7", "space_group": "P2_1/c", "property": "band gap and magnetic moments under pressure", "method": {"name": "r²SCAN+U (U = 1 eV on V), from cells of slightly less and more volume with the shape and atoms relaxed, at 0 K", "program": "dft", "known_error": "In our tests of r²SCAN on nine mostly stiff crystals without moments, the gap's dE/d ln V was on average 1.0 eV from the measured one and its dE/dP 7 meV per GPa, though a soft crystal's error per GPa can be many times that, and those tests say nothing of a magnet's slopes."}, "notes": ["The remaining notes are on the crystal's structure and ground state.", "In our tests on five chlorides and bromides, the gap in r²SCAN with a U was up to 1.5 eV too narrow. We have tested no fluoride, whose gap may be several eV too narrow.", "r²SCAN+U can choose the wrong magnetic order, or give one to a crystal that really has none.", "A U can give moments to a compound with one d electron that really has none, as it does the metal SrVO₃, and VO₂, whose ions really pair."], "caution": "Some of these results are doubtful; see the notes after them.", "values": {"gap_slope_with_pressure_meV_per_GPa": -18.1, "gap_slope_with_log_volume_eV": 0.95, "least_direct_gap_slope_with_log_volume_eV": 1.06, "log_moment_slope_with_log_volume": 0.17, "hydrostatic_bulk_modulus_GPa": 52.3}, "structure": {"cell": {"a": 8.703, "b": 5.419, "c": 11.654, "beta": 117.06}, "sites": [["Y", "4e", 0.1919, 0.2412, 0.2693], ["V", "4e", 0.2734, 0.7468, 0.0448], ["F", "4e", 0.0308, 0.589, 0.7291], ["F", "4e", 0.0435, 0.7411, 0.9533], ["F", "4e", 0.2527, 0.5472, 0.1691], ["F", "4e", 0.2684, 0.0242, 0.1374], ["F", "4e", 0.2858, 0.038, 0.4568], ["F", "4e", 0.2937, 0.5523, 0.4232], ["F", "4e", 0.4945, 0.2347, 0.3616]], "relaxed_in": "r²SCAN+U (U = 1 eV on V)", "starting_structure": "a guess, made by putting other elements into another crystal's structure, and relaxing or resizing it with learned potentials"}, "ground_state": {"method": "r²SCAN+U", "program": "dft", "energy_above_hull_meV_per_atom": 0, "band_gap_eV": 1.41, "magnetic_order": "ferromagnetic", "kind_of_order_is_decided_in_this_method": false}, "notes_on_the_results": {"notes": ["With 2% less and more volume (steps of 0.02 in ln V), and the shape and atoms relaxed, in the same magnetic order, the pressure changes by +1.11 and −0.98 GPa, which is a bulk modulus of 52.3 GPa. Each 1% of volume changes a by 0.27%, b by 0.49% and c by 0.14%, and the angles too.", "The r²SCAN+U gap changes by −18 meV when squeezed and by +20 meV when stretched, so dE/d ln V is 0.95 eV and dE/dP is −18.1 meV per GPa.", "The least direct gap changes by −20 meV when squeezed and by +22 meV when stretched, so its dE/d ln V is 1.06 eV and its dE/dP is −20.2 meV per GPa.", "The integral of the spin density's size, which is 0.13 μB per atom, changes by −0.34% when squeezed and by +0.33% when stretched, so d ln m/d ln V is 0.17. The net moment doesn't change.", "A slope of under 1 eV in the volume is within the method's error, so even its sign is unsure.", "The remaining notes are on the crystal's structure and ground state.", "The magnetic order is undecided, since the lowest states are too close to rank with confidence.", "The gap depends on the order: in r²SCAN+U and on the same k-points, another state, with opposed spins and no net moment, has a gap that is 0.11 eV wider."]}, "run_times": {"this_property": ["r²SCAN+U relaxation in a fixed cell, 7 runs (36 atoms, 96 k-points, spin-polarised): from 84 s (2 steps) to 2.4 min (5 steps) on 16 vCPUs (AMD EPYC), summing to 14 min.", "r²SCAN+U single point with band energies, 3 runs (36 atoms, 96 k-points, bands at 35 k-points, spin-polarised): 50 to 89 s each on 16 vCPUs (AMD EPYC), summing to 3.4 min.", "Together these used 4.7 vCPU-hours."]}}